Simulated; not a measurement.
{"formula": "GaAl3N4", "space_group": "Pm", "property": "point defect", "of": {"defect": "interstitial Al"}, "method": {"name": "HSE06 supercell at one k-point, with the atoms held where r²SCAN left them after a search in PBEsol, and corrected for its size", "program": "VASP 6.6.1, with our DFT code for the band gap and the permittivities, and pydefect 0.10.1 for the correction", "known_error": "This sort of defect wasn't checked systematically, but donors' levels deeper than 0.1 eV were 0.3 eV from measured ones on average, and anion vacancies' 0.5 eV."}, "notes": ["Charges from +3 to −3 were calculated, in a supercell of 64 atoms whose images lie 9.7 Å apart. There, at one mean-value k-point, away from Γ, VASP relaxed 17 defect structures with PBEsol, and then, with r²SCAN, the best at each charge that the defect held. A relaxation stops, often at its first step in the second functional, once it is predicted to gain under 4 meV more in the first or 8 meV in the second, and that gain is counted. One that runs out of steps may have up to 50 meV left. The size correction (after Kumagai and Oba) uses a static permittivity of 8.1 to 9.4 by axis.", "Each charge's spin was chosen in PBEsol, at a k-point that splits degenerate levels, so a higher one may be the true one. Only its likeliest places were calculated, so a lower one may have been missed. Only the nearest neighbours are listed, so longer bonds may be left out.", "The remaining notes are on the crystal's structure and ground state.", "The gap in r²SCAN is typically 20 to 30% too narrow, by our tests."], "caution": "Some of these results are doubtful; see the notes after them.", "structure": {"cell": {"a": 5.038, "b": 3.125, "c": 5.411, "beta": 90.04}, "sites": [["Ga", "1a", 0, 0, 0], ["Al", "1a", 0.4985, 0, 0.3346], ["Al", "1b", 0.4988, 0.5, 0.8313], ["Al", "1b", 0.9992, 0.5, 0.4989], ["N", "1a", 0.3888, 0, 0.9999], ["N", "1a", 0.8761, 0, 0.3403], ["N", "1b", 0.3768, 0.5, 0.4991], ["N", "1b", 0.8741, 0.5, 0.8255]], "relaxed_in": "r²SCAN", "starting_structure": "a calculated one from the Materials Project"}, "values": {"host_band_gap_eV": 4.93, "stable_charges": [3, 1, 0, -1], "transition_levels": [{"charges": "+3/+1", "above_valence_band_eV": 3.37, "below_conduction_band_eV": 1.56}, {"charges": "+1/0", "above_valence_band_eV": 4.16, "below_conduction_band_eV": 0.77}, {"charges": "0/-1", "above_valence_band_eV": 4.56, "below_conduction_band_eV": 0.37}]}, "ground_state": {"method": "r²SCAN", "program": "our DFT code", "energy_above_hull_meV_per_atom": 4, "magnetic_order": "none"}, "notes_on_the_results": {"notes": ["VASP then ran HSE06 on five of the defect's structures and on the perfect cell, with the atoms held. Those are the states that were stable in r²SCAN or might become so, and the hybrid hasn't tested any other charge. The valence-band top is the perfect cell's highest level, moved by r²SCAN's step from its k-point to the true top, and the gap of 4.9 eV is HSE06's by our DFT code.", "As the Fermi level rises through the gap, the defect's charge goes from +3 to +1, then 0, then −1. (+3/+1) lies 3.37 eV above the valence-band top and 1.56 eV below the conduction-band bottom. It takes more than one electron at once (negative U), and there the charge +2 lies 0.26 eV higher. (+1/0) lies 4.16 eV above the valence-band top and 0.77 eV below the conduction-band bottom. (0/−1) lies 4.56 eV above the valence-band top and 0.37 eV below the conduction-band bottom.", "Counting from the valence-band top, the study from r²SCAN's energies, in the same gap, has (+3/+1) at 3.46 eV; (+1/0) at 4.00 eV; (0/−1) at 4.62 eV.", "At a charge of +3, it has 6 N at 1.91 to 2.30 Å. At a charge of +1, it has 3 N at 1.84 to 1.94 Å, and one N atom has moved 0.8 Å off its site. At a charge of 0, with one unpaired electron and 49% of the atoms' spin on two Ga, it has 3 N at 1.90 to 2.01 Å. At a charge of −1, it has 3 N at 1.91 to 2.08 Å and 1 Ga at 2.33 Å, and one N atom has moved 0.8 Å off its site.", "HSE06 often makes so wide a gap too narrow, by a few tenths of an eV or, in the widest, by over 2 eV, so levels may lie further from one edge or both than is given, and one just inside the true gap may be missed.", "Another form of this crystal is 3 meV per atom lower, so this one may be unstable to a distortion that this supercell can't hold."]}, "run_times": {"this_property": ["Our DFT code, r²SCAN single point (8 atoms, 108 k-points): 5 s on 4 vCPUs (AMD EPYC 9R45).", "Our DFT code, HSE06 single point with band energies (8 atoms, 72 k-points, bands at 2 k-points): 32 s on 16 vCPUs (Intel Xeon).", "Our DFT code, r²SCAN single point with band energies (8 atoms, 216 k-points, bands at 4 k-points): 9 s on 4 vCPUs (Intel Xeon Platinum 8375C).", "Our DFT code, r²SCAN DFPT Γ-point phonons, permittivity and Born charges with their ground state (8 atoms, 108 k-points, further k-points of its own for the field's response): 11 s on 16 vCPUs (Intel Xeon).", "pydefect, finite-size charge corrections, 25 runs: 2 s each on 4 vCPUs, summing to 50 s.", "Its runs, timed or not, include those on the perfect crystal, and the semilocal search for the defect's structures."]}}